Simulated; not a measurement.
{"title": "Later ligand exchange, on hydroxylated anatase TiO₂(001), with 4.7 terminal OH per nm²: first TiBr₄ binds at O–H and loses Br as HBr; and in this step the grafted group loses Br as HBr to another O–H", "sort": "later ligand exchange", "process": "Steps of this sort occur in a precursor's half-cycle of atomic layer deposition. These molecules and this surface are one of many combinations that were calculated for comparison, and need not be a working process.", "equation": "O–H* + O–TiBr₃* → (O)₂TiBr₂* + HBr", "notation": "A star marks what is bound to the surface. The atoms before a grafted atom count the surface's hydrogens that its ligands have taken, and it may be bonded to more.", "surface": "hydroxylated anatase TiO₂(001), with 4.7 terminal OH per nm², carrying the product of O–H* + TiBr₄ → O–TiBr₃* + HBr. Its Ti atom is bonded to one O and one OH of the face's own", "molecules": ["TiBr₄, titanium tetrabromide", "HBr, hydrogen bromide"], "series": [{"series": "on several surfaces: first TiBr₄ binds at X–H and loses Br as HBr; and in this step the grafted group loses Br as HBr to another X–H", "what_changes": "the surface", "here": "hydroxylated anatase TiO₂(001), with 4.7 terminal OH per nm²"}, {"series": "on hydroxylated anatase TiO₂(001), with 4.7 terminal OH per nm²: first TiL₄ binds at O–H and loses L as HL; and in this step the grafted group loses L as HL to another O–H", "what_changes": "the ligand L", "here": "Br"}, {"series": "on hydroxylated anatase TiO₂(001), with 4.7 terminal OH per nm²: TiBr₄ loses one Br after another, the first as it arrives from the gas", "what_changes": "the number of ligands already lost", "here": 1}], "method": {"slab": "The slab was cut from the bulk crystal, with 4 trilayers, of which the lowest 2 are held. Split water has opened every third row of its Ti–O–Ti bridges, at places that were sought with the learned potential PET-MAD and ranked in r²SCAN+rVV10. Its back has the same ending, which is held too. The cell has r²SCAN+rVV10's own lattice constants. The spacing of the opened rows is this cell's, and the slab leaves out the real clean face's reconstruction. One OH in six gives no hydrogen bond. For this record DFT relaxed all but the 63 held atoms of the slab's 129 (Ti₃₇H₁₁O₇₈Br₃), in a periodic cell of 11.33 by 11.33 Å at 90° (1.28 nm²) that is 27.5 Å high.", "dft": "Plane-wave PAW DFT in our DFT code, with a cutoff of 540 eV (around which the plane waves fade out), a 2×2 mesh of k-points shifted from Γ by 0.5 and 0.5 of a step, Gaussian smearing of 0.01 eV and a dipole correction. Each gas is one molecule in a box, at the same cutoff. Structures were converged on r²SCAN+rVV10's own forces, to 0.03 eV/Å unless a doubt says otherwise, by our optimiser, in which a learned potential only chooses the next point. Each energy is then a single point with a search for lower electronic states, magnetic ones included. The values in HSE06-D3(BJ), rev-vdW-DF2, RPBE and ωB97M-V are such single points on r²SCAN+rVV10's structures, and not those methods' own minima or saddles. RPBE has no dispersion term, so can put a state that dispersion binds, as it does a large adsorbed molecule, far too high.", "search": "Paths were searched with the potential PET-MAD (PET-MAD-S 1.6, learned from r²SCAN without spin), with D3(BJ) added. From 27 choices of reacting atoms it relaxed 201 poses with the bonds half made, tried to climb from 32 of them to saddles, and drove the bonds from 20 other starts, and found 25 paths, repeats included. The choices were of these sorts: at an OH bonded to two Ti, with that group's own hydrogen; at an OH bonded to one Ti, with that group's own hydrogen; at an OH bonded to one Ti, with the proton of a neighbour, an OH bonded to one Ti; at an O atom bonded to three Ti, with the proton of a neighbour, an OH bonded to one Ti. A second learned potential made 190 further searches for saddles. The path that is given began as the second potential's proposal. 5 of the lowest paths were then tried in DFT. The record gives one that runs downhill from the gas if there is one, and otherwise the lowest, preferring those without side reactions. Each saddle has a negative curvature in DFT, and was followed down on both sides. A lower path, or another reaction altogether, may exist.", "zero_point_terms": "They are harmonic, from the vibrations of 8 atoms at and around the reacting bonds, with all the others held. Each is for r²SCAN+rVV10's own states, and needn't suit a method whose value is between others.", "warnings": "The optimiser's points go through the program's interface for dynamics, which can warn of a trajectory's energy whenever the search jumps to an unrelated structure. A real change of electronic state at a given structure shows against its single point, and is then listed as a doubt."}, "known_errors": ["This sort of step missed our check against measurements. Against 4 measured apparent activation energies, of silanes with silica's OH and of water with Al–CH₃, with zero-point terms added, r²SCAN+rVV10 was off by 0.27 eV on average (31% of their mean size), and too low in 2. On the same structures the error was 0.26 eV (30%) in HSE06-D3(BJ), 0.28 eV (33%) in rev-vdW-DF2, 0.48 eV (56%) in RPBE. Of 5 differences over 0.3 eV between those cases, r²SCAN+rVV10 had the right sign in 3, and was off by 0.45 eV (55%) on average. One reference was measured in supercritical CO₂, and one is our slope through two measured rates. No barrier of a metal precursor, or on a nitride, was checked. As a rough test of energies, one molecule's ligand exchanges in r²SCAN+rVV10 released this share of a whole cycle's measured heat, which includes the film's condensation: 72% for Al₂O₃.", "In 97 random steps of this kind, searched with one potential, a second search with twice the tries found a path more than 0.1 eV lower, or one with no barrier, in 16, where barriers averaged 0.9 eV. Three slower ones hadn't ended, and neither search can find a mechanism that wasn't among its routes.", "On our structures, mostly of non-metals, VASP's single points repeated 133 of r²SCAN+rVV10's barriers to 0.008 eV on average (1% of their mean size), and 159 reaction energies to 0.012 eV (1%). A finer k-mesh moved such values by under 0.01 eV on average (under 1%), and by 0.17 eV at most.", "Energies are electronic ones, extrapolated to no smearing, with no zero-point, thermal or entropy terms and no spin–orbit coupling. They hold for this slab and coverage, and the slab's size wasn't varied for this case."], "reacting_bonds": {"site_and_mechanism": "at an OH bonded to two Ti, with that group's own hydrogen", "bonds_to_form": ["H121–Br129"], "bonds_to_break": ["O116–H121"], "bonds_free_to_break_or_stay": ["Ti126–Br129"]}, "outcome": "One saddle was found on the path.", "values": [{"quantity": "barrier", "definition": "The energy of the saddle less that of the surface before the step.", "eV": {"r²SCAN+rVV10": 0.5, "HSE06-D3(BJ)": 0.5, "rev-vdW-DF2": 0.42, "RPBE": 0.34, "ωB97M-V": 0.6}, "agreement": "The slab's 4 methods with dispersion span 0.18 eV, or 36% of r²SCAN+rVV10's value.", "zero_point_term_to_add_eV": {"r²SCAN+rVV10": -0.1}}, {"quantity": "reverse barrier", "definition": "The energy of the saddle less that of the path's end.", "eV": {"r²SCAN+rVV10": 0.3, "HSE06-D3(BJ)": 0.36, "rev-vdW-DF2": 0.3, "RPBE": 0.36, "ωB97M-V": 0.52}, "agreement": "The slab's 4 methods with dispersion span 0.22 eV, or 73% of r²SCAN+rVV10's value.", "zero_point_term_to_add_eV": {"r²SCAN+rVV10": 0.02}}, {"quantity": "reaction energy", "definition": "The energy of the products apart less that of the surface before the step. It's negative where the step releases energy. The surface after was relaxed from this path's end, and may not be in its lowest form.", "eV": {"r²SCAN+rVV10": 0.49, "HSE06-D3(BJ)": 0.49, "rev-vdW-DF2": 0.35, "RPBE": -0.16, "ωB97M-V": 0.37}, "agreement": "The slab's 4 methods with dispersion agree on the sign, and span 0.14 eV, or 29% of r²SCAN+rVV10's value. RPBE, without dispersion, has the opposite sign to r²SCAN+rVV10.", "zero_point_term_to_add_eV": {"r²SCAN+rVV10": -0.15}}, {"quantity": "reaction energy before anything leaves", "definition": "The energy of the path's end less that of the surface before the step.", "eV": {"r²SCAN+rVV10": 0.2, "HSE06-D3(BJ)": 0.15, "rev-vdW-DF2": 0.12, "RPBE": -0.03, "ωB97M-V": 0.09}, "agreement": "The slab's 4 methods with dispersion agree on the sign, and span 0.11 eV, or 55% of r²SCAN+rVV10's value.", "zero_point_term_to_add_eV": {"r²SCAN+rVV10": -0.12}}, {"quantity": "desorption energy of what leaves", "definition": "The energy of the products apart less that of the path's end. It includes the surface's relaxation afterwards, and no barrier to it was searched for.", "eV": {"r²SCAN+rVV10": 0.29, "HSE06-D3(BJ)": 0.34, "rev-vdW-DF2": 0.23, "RPBE": -0.13, "ωB97M-V": 0.29}, "agreement": "The slab's 4 methods with dispersion agree on the sign, and span 0.11 eV, or 38% of r²SCAN+rVV10's value. RPBE, without dispersion, has the opposite sign to r²SCAN+rVV10.", "zero_point_term_to_add_eV": {"r²SCAN+rVV10": -0.03}}], "rate_constants": {"about": "log₁₀ of rates in s⁻¹ over one saddle at one site, by harmonic transition-state theory. Each takes its method's energies, and r²SCAN+rVV10's quantum vibrations of the atoms that the zero-point terms cover, with those under 50 cm⁻¹ raised to that. The spread is that of the methods with dispersion. It isn't the whole error, since tunnelling, other paths, anharmonic motion and the other atoms' entropy are left out. None is given where a barrier is too low for the theory, or from a molecule that the method binds by under 3kT. They haven't been checked against measurements, and aren't rates of growth or etching.", "tables": [{"of": "From the surface before the step over the saddle.", "rates": [{"celsius": 100, "log10_per_second": {"r²SCAN+rVV10": 7.1, "HSE06-D3(BJ)": 7.0, "rev-vdW-DF2": 8.2, "RPBE": 9.3, "ωB97M-V": 5.7}, "spread_in_decades": 2.5}, {"celsius": 200, "log10_per_second": {"r²SCAN+rVV10": 8.2, "HSE06-D3(BJ)": 8.2, "rev-vdW-DF2": 9.1, "RPBE": 10.0, "ωB97M-V": 7.1}, "spread_in_decades": 2.0}, {"celsius": 300, "log10_per_second": {"r²SCAN+rVV10": 8.9, "HSE06-D3(BJ)": 8.9, "rev-vdW-DF2": 9.7, "RPBE": 10.4, "ωB97M-V": 8.0}, "spread_in_decades": 1.7}, {"celsius": 400, "log10_per_second": {"r²SCAN+rVV10": 9.4, "HSE06-D3(BJ)": 9.4, "rev-vdW-DF2": 10.1, "RPBE": 10.7, "ωB97M-V": 8.7}, "spread_in_decades": 1.4}]}, {"of": "Backwards from the path's end over the saddle. The molecule can desorb instead, so this doesn't rank gases by how readily they react.", "rates": [{"celsius": 100, "log10_per_second": {"r²SCAN+rVV10": 7.3, "HSE06-D3(BJ)": 6.5, "rev-vdW-DF2": 7.3, "RPBE": null, "ωB97M-V": 4.4}, "spread_in_decades": 2.9}, {"celsius": 200, "log10_per_second": {"r²SCAN+rVV10": 8.1, "HSE06-D3(BJ)": 7.5, "rev-vdW-DF2": 8.1, "RPBE": null, "ωB97M-V": 5.8}, "spread_in_decades": 2.3}, {"celsius": 300, "log10_per_second": {"r²SCAN+rVV10": 8.6, "HSE06-D3(BJ)": 8.1, "rev-vdW-DF2": 8.6, "RPBE": null, "ωB97M-V": 6.7}, "spread_in_decades": 1.9}, {"celsius": 400, "log10_per_second": {"r²SCAN+rVV10": 9.0, "HSE06-D3(BJ)": 8.5, "rev-vdW-DF2": 8.9, "RPBE": null, "ωB97M-V": 7.3}, "spread_in_decades": 1.7}]}]}, "notes": ["A separate search over sites and conformers found no product of this equation alone that lies more than 0.05 eV below this path's."], "states": {"about": "All of these are r²SCAN+rVV10's, unless a key names another method. An atom's number is its place in the cell, and a bonded neighbour is any atom within about 1.3 times the sum of the covalent radii, which at a saddle can be a mere contact. Energies count from the surface before the step, with any arriving gas far away. An imaginary wavenumber is from DFT's curvature along a direction that the optimiser's model gave, so its size is a lower limit. Stiff vibrations are the harmonic ones above 1300 cm⁻¹, of the atoms around the reacting bonds alone. A slab's gap and edges are those of the whole thin slab at its k-points, surface states and underside included, so they aren't the material's own. Those points omit Γ, so they can overstate even the slab's gap, and serve only to compare states. Where a molecule has no bound empty level, its LUMO is a state of its box. The dipole is the whole cell's, and is positive where its positive end is on top.", "in_order": [{"state": "the surface before the step", "is": "a minimum", "energy_eV": 0.0, "lengths_Å": {"H121–Br129": 2.6, "O116–H121": 0.97, "Ti126–Br129": 2.49}, "stiff_vibrations_per_cm": [3713], "bonded_neighbours_Å": {"O116": "H121 0.97, Ti105 1.93, Ti126 2.09", "H121": "O116 0.97", "Ti126": "O123 1.80, O116 2.09, Br127 2.36, Br128 2.38, Br129 2.49", "Br129": "Ti126 2.49"}, "bader_charges_e": {"O116": -1.22, "H121": 0.61, "Ti126": 2.07, "Br129": -0.58}, "gap_eV": {"r²SCAN+rVV10": 2.02, "HSE06-D3(BJ)": 2.87}, "band_edges_from_the_vacuum_eV": {"r²SCAN+rVV10": {"highest_filled": -7.39, "lowest_empty": -5.36}, "HSE06-D3(BJ)": {"highest_filled": -7.88, "lowest_empty": -5.01}}, "dipole_e_Å": -0.32}, {"state": "the path's start", "is": "a minimum", "energy_eV": 0.01, "lengths_Å": {"H121–Br129": 2.61, "O116–H121": 0.97, "Ti126–Br129": 2.49}}, {"state": "the saddle", "is": "a saddle", "energy_eV": 0.5, "lengths_Å": {"H121–Br129": 1.78, "O116–H121": 1.12, "Ti126–Br129": 3.46}, "angles_deg": {"O116–H121–Br129": 163, "Ti126–Br129–H121": 39}, "imaginary_wavenumber_per_cm": 50, "stiff_vibrations_per_cm": [1435], "bonded_neighbours_Å": {"O116": "H121 1.12, Ti126 1.89, Ti105 1.92", "H121": "O116 1.12, Br129 1.78", "Ti126": "O123 1.75, O116 1.89, Br127 2.33, Br128 2.35", "Br129": "H121 1.78"}, "bader_charges_e": {"O116": -1.2, "H121": 0.53, "Ti126": 2.1, "Br129": -0.6}, "gap_eV": {"r²SCAN+rVV10": 1.53, "HSE06-D3(BJ)": 2.34}, "dipole_e_Å": -0.5}, {"state": "the path's end", "is": "a minimum", "energy_eV": 0.2, "lengths_Å": {"H121–Br129": 1.43, "O116–H121": 2.14, "Ti126–Br129": 4.35}, "stiff_vibrations_per_cm": [2503], "bonded_neighbours_Å": {"O116": "Ti126 1.77, Ti105 1.85", "H121": "Br129 1.43", "Ti126": "O123 1.76, O116 1.77, Br127 2.35, Br128 2.37", "Br129": "H121 1.43"}, "bader_charges_e": {"O116": -1.12, "H121": 0.18, "Ti126": 2.1, "Br129": -0.18}, "gap_eV": {"r²SCAN+rVV10": 2.6, "HSE06-D3(BJ)": 3.49}, "dipole_e_Å": -0.2}, {"state": "the surface after the step", "is": "a minimum", "bonded_neighbours_Å": {"O116": "Ti126 1.76, Ti105 1.83", "Ti126": "O116 1.76, O123 1.76, Br127 2.37, Br128 2.37"}, "bader_charges_e": {"O116": -1.1, "Ti126": 2.11}, "gap_eV": {"r²SCAN+rVV10": 2.69, "HSE06-D3(BJ)": 3.58}, "band_edges_from_the_vacuum_eV": {"r²SCAN+rVV10": {"highest_filled": -7.81, "lowest_empty": -5.12}, "HSE06-D3(BJ)": {"highest_filled": -8.34, "lowest_empty": -4.76}}, "dipole_e_Å": -0.15}, {"state": "the leaving gas", "is": "a molecule of HBr", "lengths_Å": {"H121–Br129": 1.42}, "stiff_vibrations_per_cm": [2636], "bonded_neighbours_Å": {"H121": "Br129 1.42", "Br129": "H121 1.42"}, "bader_charges_e": {"H121": 0.13, "Br129": -0.13}, "homo_lumo_gap_eV": {"r²SCAN+rVV10": 6.8, "HSE06-D3(BJ)": 7.32}}]}, "structures": {"about": "Positions in Å of the reacting groups and the atoms that hold them, with the vacuum along +z. The slab is periodic in its plane, so two bonded atoms may be printed a cell apart. The minima and saddles are r²SCAN+rVV10's.", "the path's start": "Ti105 -0.01 6.04 15.52; O116 0.00 5.31 17.32; H121 0.22 6.00 17.96; O123 0.00 2.90 16.55; Ti126 0.21 3.45 18.26; Br127 1.03 1.38 19.08; Br128 -1.85 3.62 19.41; Br129 1.86 4.77 19.56", "the saddle": "Ti105 0.00 6.04 15.48; O116 0.21 5.24 17.21; H121 0.78 5.90 17.92; O123 -0.17 2.58 16.86; Ti126 0.11 3.64 18.21; Br127 1.85 2.65 19.41; Br128 -1.81 3.76 19.56; Br129 1.80 6.48 19.26", "the path's end": "Ti105 0.00 6.04 15.52; O116 0.08 5.21 17.17; H121 1.00 6.78 18.29; O123 -0.06 2.44 16.96; Ti126 -0.01 3.73 18.15; Br127 1.88 3.53 19.54; Br128 -1.94 3.83 19.52; Br129 1.95 7.51 19.07"}, "run_times": ["search for the lowest product with the learned potential PET-MAD and D3(BJ), 2 runs (129 to 131 atoms): 718 to 788 s each on 16 vCPUs (AMD EPYC).", "first guesses at the step's saddles with the learned potential PET-MAD and D3(BJ), 2 runs (129 to 131 atoms): 600 to 885 s each on 16 vCPUs (AMD EPYC).", "relaxations with a learned potential, and not DFT, 2 runs (127 to 129 atoms): 9 to 38 s each on one shared H100.", "checks of the proposed structures with the learned potential PET-MAD and D3(BJ), 3 runs (129 to 131 atoms): 48 to 106 s each on 8 vCPUs (AMD EPYC, Intel Xeon).", "r²SCAN+rVV10 relaxation in our DFT code, with the learned potential PET-MAD choosing the steps, 11 runs (126 to 129 atoms): 74 to 232 s each on 16 vCPUs (AMD EPYC, Intel Xeon).", "r²SCAN+rVV10 single point in our DFT code, with a search for lower electronic states, 15 runs (126 to 129 atoms): 214 to 859 s each on 16 vCPUs (AMD EPYC, AMD EPYC 9755, Intel Xeon, Intel Xeon 6975P-C, Intel Xeon Platinum 8488C).", "r²SCAN+rVV10 relaxation of a molecule in our DFT code, with the learned potential PET-MAD choosing the steps, 2 runs (2 to 5 atoms): 20 to 21 s each on 8 vCPUs (AMD EPYC).", "r²SCAN+rVV10 single point of a molecule in our DFT code, with a search for lower electronic states, 2 runs (2 to 5 atoms): 19 to 29 s each on 8 vCPUs (AMD EPYC, AMD EPYC 9755).", "search for the step's paths with the learned potential PET-MAD and D3(BJ) (129 atoms): 4,272 s on 16 vCPUs (Intel Xeon).", "searches for saddles and their ends with a learned potential, and not DFT, 3 runs (129 atoms): 44 to 227 s each on one shared H100.", "turning groups about their bonds, with no energies: 2 s on 4 vCPUs (AMD EPYC).", "r²SCAN+rVV10 search for saddles and their ends in our DFT code, with the learned potential PET-MAD choosing the steps (129 atoms): 2,227 s on 16 vCPUs (Intel Xeon).", "rev-vdW-DF2 single point of a molecule in our DFT code, with a search for lower electronic states (2 atoms): 13 s on 8 vCPUs (AMD EPYC).", "RPBE single point of a molecule in our DFT code, with a search for lower electronic states (2 atoms): 10 s on 8 vCPUs (AMD EPYC 9755).", "HSE06-D3(BJ) single point of a molecule in our DFT code, with a search for lower electronic states (2 atoms): 13 s on 8 vCPUs (AMD EPYC).", "ωB97M-V single point of a molecule in our DFT code, with a search for lower electronic states (2 atoms): 64 s on 8 vCPUs (AMD EPYC 9755).", "rev-vdW-DF2 single point in our DFT code, with a search for lower electronic states (129 atoms): 410 s on 16 vCPUs (Intel Xeon).", "RPBE single point in our DFT code, with a search for lower electronic states (129 atoms): 213 s on 16 vCPUs (Intel Xeon).", "HSE06-D3(BJ) single point in our DFT code, with a search for lower electronic states (129 atoms): 35 s on one H100.", "ωB97M-V single point in our DFT code, with a search for lower electronic states (129 atoms): 98 s on one H100.", "rev-vdW-DF2 single points on 3 structures in our DFT code, with a search for lower electronic states (129 atoms): 773 s on 16 vCPUs (Intel Xeon).", "RPBE single points on 3 structures in our DFT code, with a search for lower electronic states (129 atoms): 652 s on 16 vCPUs (AMD EPYC 9755).", "HSE06-D3(BJ) single points on 3 structures in our DFT code, with a search for lower electronic states (129 atoms): 104 s on one H100.", "ωB97M-V single points on 3 structures in our DFT code, with a search for lower electronic states (129 atoms): 301 s on one H100.", "r²SCAN+rVV10 force constants by finite differences in our DFT code, 4 runs (127 to 129 atoms): 601 to 2,227 s each on 16 vCPUs (AMD EPYC, AMD EPYC 9755).", "r²SCAN+rVV10 force constants by finite differences in our DFT code (2 atoms): 25 s on 8 vCPUs (AMD EPYC)."]}